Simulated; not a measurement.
{"formula": "Na8Ga2O7", "space_group": "P2_1/c", "property": "point defect", "of": {"defect": "interstitial O"}, "method": {"name": "r²SCAN supercell at one k-point, searched from several starting structures in PBEsol, relaxed in VASP, given its energies by single points in our DFT code, corrected for its size, and set against HSE06's band edges", "program": "VASP 6.6.1 for the supercells' structures, with our DFT code for their energies, our DFT code for the band edges and the permittivity, and pydefect 0.10.1 for the correction", "known_error": "This sort of defect wasn't checked systematically, but donors' levels deeper than 0.1 eV were 0.4 eV from measured ones on average, and anion vacancies' 0.6 eV; formation energies were 0.5 eV off for Schottky and Frenkel pairs, nearly all in halides, and a like calculation of neutral oxygen vacancies was 0.8 eV off. All those tests but the oxygen vacancies' had VASP's energies for the supercells, and not our DFT code's. The cells weren't relaxed again in our DFT code, which would usually change the energies only slightly. A capture's relaxation and emission peak are more sensitive to that."}, "notes": ["Charges from +2 to −2 were calculated, in a supercell of 68 atoms whose images lie 8.6 Å apart. There, at one mean-value k-point, away from Γ, VASP relaxed 16 defect structures with PBEsol, and then, with r²SCAN, the best at each charge that the defect held. A relaxation stops, often at its first step in the second functional, once it is predicted to gain under 4 meV more in the first or 8 meV in the second, and that gain is counted. One that runs out of steps may have up to 50 meV left. The size correction (after Kumagai and Oba) uses a static permittivity of 7.4 to 9.9 by axis.", "The remaining notes are on the crystal's structure and ground state.", "The gap in r²SCAN is typically 20 to 30% too narrow, by our tests."], "caution": "Some of these results are doubtful; see the notes after them.", "values": {"host_band_gap_eV": 3.98, "stable_charges": [1, 0, -1, -2], "transition_levels": [{"charges": "+1/0", "above_valence_band_eV": 0.68, "below_conduction_band_eV": 3.3}, {"charges": "0/-1", "above_valence_band_eV": 2.68, "below_conduction_band_eV": 1.3}, {"charges": "-1/-2", "above_valence_band_eV": null, "below_conduction_band_eV": null}], "formation_energy_with_fermi_level_at_valence_band_top_eV": {"+1": 0.56, "0": 1.24, "-1": 3.92, "-2": 6.72}, "formation_energy_with_fermi_level_in_mid_gap_eV": 1.24, "growth_for_these_energies": {"favours_the_defect": "most", "chemical_potentials_from_elements_at_0_K_eV": {"O": -1.1}, "in_equilibrium_with": ["O₂ gas at 1000 K and 1 bar"]}, "opposite_growth": {"chemical_potentials_from_elements_at_0_K_eV": {"O": -4.18}, "in_equilibrium_with": ["elemental Na", "solid NaGa (structure by analogy)"], "adds_to_formation_energy_eV": 3.08}, "unpaired_electrons": {"+1": 1, "0": 0, "-1": 1, "-2": 0}, "capture_of_a_carrier": {"charge_before": -1, "captures": "hole", "zero_phonon_line_eV": 2.68, "relaxation_energy_eV": null, "mean_phonon_energy_meV": null, "huang_rhys_factor": null, "classical_barrier_to_nonradiative_capture_eV": null, "emission_peak_if_radiative_eV": null, "emission_width_at_300_K_eV": null}}, "structure": {"cell": {"a": 8.611, "b": 10.914, "c": 9.969, "beta": 107.69}, "sites": [["Na", "4e", -0.0002, 0.2321, 0.1277], ["Na", "4e", 0.0687, 0.0281, 0.6434], ["Na", "4e", 0.1596, 0.5039, 0.4828], ["Na", "4e", 0.2132, 0.2502, 0.9294], ["Na", "4e", 0.2435, 0.5539, 0.7904], ["Na", "4e", 0.3824, 0.026, 0.5781], ["Na", "4e", 0.3946, 0.7402, 0.4679], ["Na", "4e", 0.4139, 0.0381, 0.8566], ["Ga", "4e", 0.1927, 0.7158, 0.154], ["Ga", "4e", 0.4068, 0.2026, 0.226], ["O", "4e", 0.0446, 0.6526, 0.6073], ["O", "4e", 0.1729, 0.616, 0.9976], ["O", "4e", 0.1784, 0.6184, 0.3013], ["O", "4e", 0.2503, 0.1757, 0.6834], ["O", "4e", 0.3979, 0.1115, 0.379], ["O", "4e", 0.394, 0.1106, 0.0675], ["O", "4e", 0.3971, 0.7021, 0.7175]], "relaxed_in": "r²SCAN", "starting_structure": "a measured one from the Crystallography Open Database"}, "ground_state": {"method": "r²SCAN", "program": "our DFT code", "energy_above_hull_meV_per_atom": 0, "magnetic_order": "none"}, "notes_on_the_results": {"notes": ["Aligned by the mean electrostatic potential, HSE06's valence-band top lies 0.76 eV below r²SCAN's, and its conduction-band bottom 0.22 eV above r²SCAN's, whose gap is 3.00 eV with the supercell's settings. Unless it is said below, a deep level stays put while those edges move, so its depth changes by that edge's shift.", "The formation energies and levels are from single points in our DFT code with r²SCAN, at the same k-point, on the structures that VASP relaxed: the perfect cell's and the defect's at charges of +2, +1, 0, −1 and −2. The elements' energies are our DFT code's too, as the chemical potentials are. The structures, the spins, the orbitals that decide which states count and the relaxation that follows a capture are VASP's. So are r²SCAN's own gap and band edges above, and the energy by which the perfect crystal traps a carrier, which therefore compares only roughly with the energies here.", "At a charge of −2, it has 1 Ga at 1.91 Å and 5 Na at 2.15 to 2.29 Å, and 3 Na atoms have moved 0.9 to 1.2 Å off their sites. At a charge of −1, with one unpaired electron and 92% of the atoms' spin on two O, it has 1 Ga at 2.11 Å, 5 Na at 2.15 to 2.47 Å and 1 O at 2.32 Å, and 3 Na atoms have moved 1.0 to 1.1 Å off their sites. At a charge of 0, it has 1 O at 1.54 Å. At a charge of +1, with one unpaired electron and 60% of the atoms' spin on two O, it has 1 O at 1.40 Å.", "At a charge of +2 it or the atoms near it can rearrange, but the best such structure that was found misses being stable by 0.31 eV where it comes nearest: it has 1 O at 1.40 Å.", "From its element at 0 K, whatever else that would form, it costs 1.10 eV less.", "At a charge of −1 the defect can capture a hole from the valence-band top, which frees 2.68 eV. The energy that the atoms then give to phonons is uncertain, since before they move the captured carrier may lie partly in a band, so it isn't given, and nor is what follows from it. Any error in HSE06's gap passes into these energies. The hole is taken from its band's edge, though by this method it first traps itself in this crystal, by 0.78 eV, which would lower the zero-phonon line by as much.", "These numbers aren't settled, and are only for information. With the Fermi level at the valence-band top, the formation energy came out at 0.88 eV at a charge of +2.", "O₂ is taken as no richer than at 1000 K and 1 bar, and all else is at 0 K. With the Fermi level less than 0.62 eV below the conduction-band bottom its energy is below zero, so it would form until it had pushed the Fermi level back.", "The level (+1/0) lies inside r²SCAN's own valence band, and would leave the gap if it moved with that edge to HSE06's. By this method, the last hole at a charge of +1 is bound hardly more deeply, if at all, than one that traps itself in the perfect crystal, which gains 0.78 eV with its self-interaction avoided. So it may belong or pass to the host, and that charge may not be stable. The charge −1 is stable by only 0.07 eV, which is within this method's error, so it may not be stable at all. Each charge's spin was chosen at a k-point that splits degenerate levels, and in PBEsol unless another came close there, so a higher one may be the true one. Only its likeliest places were calculated, so a lower one may have been missed. Only the nearest neighbours are listed, so longer bonds may be left out. HSE06 often makes so wide a gap too narrow, by a few tenths of an eV or, in the widest, by over 2 eV, so levels may lie further from one edge or both than is given, and one just inside the true gap may be missed. The edges' error also passes into the formation energies of charged states, and of those with a shallow or localised carrier.", "At one or more charges, the potentials at the distant atoms, on which the correction for the supercell's size is aligned, disagree among themselves. So that correction is unusually uncertain there, and the values that it's likeliest to spoil aren't given."]}, "run_times": {"this_property": ["Our DFT code, r²SCAN single point (68 atoms, 12 k-points): 8 s on 16 vCPUs (AMD EPYC).", "Our DFT code, HSE06 single point with band energies (68 atoms, 12 k-points, bands at 1 k-point): 4.1 min on 32 vCPUs (AMD EPYC).", "Our DFT code, r²SCAN single point with band energies (68 atoms, 24 k-points, bands at 4 k-points): 17 s on 16 vCPUs (AMD EPYC).", "Our DFT code, r²SCAN DFPT Γ-point phonons, permittivity and Born charges with their ground state (68 atoms, 12 k-points, further k-points of its own for the field's response): 6.3 min on 16 vCPUs (AMD EPYC).", "pydefect, finite-size charge corrections, 16 runs: 1 to 4 s each on 4 vCPUs (AMD EPYC), summing to 31 s.", "Our DFT code, r²SCAN single point, 6 runs (1 k-point): from 15 s to 57 s (both of those: 69 atoms, charged cell) on 4 vCPUs (Intel Xeon), summing to 3.3 min.", "Its runs, timed or not, include those on the perfect crystal, and any on an element, but not those behind its hull of competing phases."]}}